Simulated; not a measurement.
{"formula": "LiSrNpO5", "space_group": "C2/c", "property": "Mössbauer parameters", "of": {"nucleus": "237Np"}, "method": {"name": "r²SCAN", "program": "dft", "known_error": "In our tests its isomer shifts missed 6 measured ones by 6 mm/s on average, of a range of 92."}, "notes": ["The parameters are for atoms at rest. They are calculated with harder PAW data than usual. Velocities are for the γ ray of 59.54 keV. The coupling is eQVzz, for the ground level's tabulated quadrupole moment Q of +3886 mb (Stone, IAEA, INDC(NDS)-0833, 2021).", "The isomer shift is against NpAl₂, from the density at the nucleus by a straight line that is fitted to the measured shifts of 6 sites. So few sites, of which only one is in a metal, make the known error itself unsure. The one of Np(VI) was missed by 16 mm/s when it was left out of the fit. We haven't compared this nucleus's calculated couplings with measured ones.", "Spin–orbit coupling is left out, which can move the gradients at and beside Np. In our tests it moved some heavy elements' by next to nothing, and Bi's in Bi₂Se₃ by over half.", "The remaining notes are on the crystal's structure and ground state.", "Where empty 5f levels set the gap, that in r²SCAN can be far narrower than a hybrid functional's, and we haven't tested it against measurement.", "With spin–orbit coupling a gap in r²SCAN is usually too narrow, so it needn't be nearer the real one than the gap without."], "structure": {"cell": {"a": 7.002, "b": 9.461, "c": 8.068, "beta": 116.14}, "sites": [["Li", "4e", 0, 0.0579, 0.25], ["Sr", "4e", 0, 0.4204, 0.25], ["Np", "4c", 0.25, 0.25, 0], ["O", "4e", 0, 0.677, 0.25], ["O", "8f", 0.0483, 0.2001, 0.0918], ["O", "8f", 0.2479, 0.4444, 0.0898]], "relaxed_in": "r²SCAN", "starting_structure": "a calculated one from the Alexandria database"}, "values": {"sites": {"Np": {"isomer_shift_mm_per_s": -84, "quadrupole_coupling_mm_per_s": -108.03, "Vzz_1e21_V_per_m2": -55.2, "asymmetry": 0.46, "Vzz_axis": "at 88° to its shortest bond (to O)"}}}, "ground_state": {"method": "r²SCAN", "program": "dft", "energy_above_hull_meV_per_atom": 44, "magnetic_order": "none"}, "run_times": {"this_property": ["r²SCAN single point with electric field gradients (16 atoms, 180 k-points, 800 eV cutoff): 23 s on 16 vCPUs (Intel Xeon)."]}}